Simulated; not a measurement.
{"formula": "YbZn2", "space_group": "Imma", "property": "electric field gradients and quadrupole couplings", "method": {"name": "r²SCAN", "program": "dft", "known_error": "In our tests on 74 crystals, 83 quadrupole couplings of various elements lay typically 10% from the measured ones, and within 25% four times in five, though small ones can be far off."}, "notes": ["The gradients are for atoms at rest. Vzz is the tensor's principal value of largest size. A coupling is the size of eQVzz/h, for the isotope's tabulated quadrupole moment Q (Stone, IAEA, INDC(NDS)-0833, 2021).", "Spin–orbit coupling is left out, which can move the gradients at and beside Yb. In our tests it moved some heavy elements' by next to nothing, and Bi's in Bi₂Se₃ by over half.", "The remaining notes are on the crystal's structure and ground state.", "r²SCAN binds trivalent Yb too weakly, by about 0.6 eV for each Yb atom beyond its usual error, and divalent YbCl₂ by 0.4, in our tests against measurement. It also puts Yb's filled 4f levels too high, which narrows the gap of a compound of divalent Yb or closes it."], "caution": "The crystal's structure or ground state is in some doubt; see the notes after the results.", "structure": {"cell": {"a": 4.456, "b": 7.132, "c": 7.4}, "sites": [["Yb", "4e", 0, 0.25, 0.0463], ["Zn", "8h", 0, 0.0558, 0.6646]], "relaxed_in": "r²SCAN", "starting_structure": "a measured one from the Crystallography Open Database"}, "values": {"sites": {"Yb": {"Vzz_1e21_V_per_m2": null}, "Zn": {"Vzz_1e21_V_per_m2": 3.22, "asymmetry": 0.53, "Vzz_axis": "at 84° to its shortest bond (to Zn)", "isotope": "67Zn", "quadrupole_coupling_size_MHz": 9.5, "highest_NQR_line_MHz": 2.72}}}, "ground_state": {"method": "r²SCAN", "program": "dft", "energy_above_hull_meV_per_atom": 0, "magnetic_order": "none"}, "notes_on_the_results": {"notes": ["In 10²¹ V/m², Vzz comes out as +6.84 (asymmetry 0.54) at Yb. That isn't given as a value, since the f shell may be partly filled, and this calculation can't be relied on for which of its orbitals are filled.", "The remaining notes are on the crystal's structure and ground state.", "Its volume ends 7% smaller than in the measured structure from which it began, which is beyond the usual error.", "Learned potentials relaxed some other structures of this formula and put them higher, and DFT didn't calculate them, so one may still be lower.", "Spin–orbit coupling takes the ground state's density of states at the Fermi level from 0.85 to 1.41 per eV per atom. So large a change may come from a sharp peak, and is then unreliable."]}, "run_times": {"this_property": ["r²SCAN single point with electric field gradients, 2 runs (6 atoms): 16 s (2,048 k-points) and 29 s (3,456 k-points) on 16 vCPUs (AMD EPYC)."]}}